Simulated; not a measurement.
{"formula": "AgAsO3", "space_group": "C2/c", "property": "refractive index and optical absorption", "method": {"name": "r²SCAN by independent particles, moved to HSE06's gap, without excitons, local fields, phonons or spin–orbit coupling", "program": "dft", "known_error": "In our tests on 54 crystals with direct gaps over 1.2 eV, it missed the refractive index measured below the gap by 3% on average, while Abbe numbers were about a quarter too high, and absorption near the edge was often only half the measured."}, "notes": ["The onsets share the error of HSE06's gap. In our tests on 80 compounds of Cu or Ag, HSE06 missed the measured gap by 0.35 eV on average, and was usually too narrow.", "The remaining notes are on the crystal's structure and ground state.", "r²SCAN puts Cu's and Ag's filled d levels too high, so such a compound's gap is typically 0.8 to 1.5 eV too narrow, and can close."], "caution": "Some of these results are doubtful; see the notes after them.", "structure": {"cell": {"a": 10.897, "b": 10.509, "c": 5.085, "beta": 100.75}, "sites": [["Ag", "4e", 0, 0.1014, 0.25], ["Ag", "4e", 0, 0.7263, 0.25], ["As", "8f", 0.212, 0.4113, 0.2586], ["O", "8f", 0.1339, 0.0855, 0.6839], ["O", "8f", 0.135, 0.2807, 0.1542], ["O", "8f", 0.1529, 0.4601, 0.5439]], "relaxed_in": "r²SCAN", "starting_structure": "a calculated one from the Alexandria database"}, "values": {"refractive_index_at_long_wavelengths": 1.91, "electronic_permittivity": 3.66, "refractive_index_at_589_nm": 1.97, "refractive_index_at_589_nm_by_polarisation": {"at 12° from c": 1.9, "along b": 2.0, "at 23° from a": 2.02}, "birefringence_at_long_wavelengths": 0.1, "birefringence_at_589_nm": 0.112, "abbe_number": null, "onset_of_direct_absorption_at_1_per_μm_eV": 2.89, "onset_above_band_gap_eV": 0.58, "onset_of_direct_absorption_at_10_per_μm_eV": 4.33, "direct_absorption_at_589_nm_per_μm": 0, "efficiency_of_an_ideal_solar_cell_0.5_μm_thick_by_direct_absorption_percent": 6.1}, "ground_state": {"method": "r²SCAN", "program": "dft", "energy_above_hull_meV_per_atom": 39, "magnetic_order": "none"}, "notes_on_the_results": {"notes": ["Every transition is moved up by 1.26 eV, which makes the least direct gap 2.51 eV, as in HSE06. The band gap in HSE06 is 2.31 eV, and without phonons nothing is absorbed between the two.", "The transition across r²SCAN's least direct gap, at Γ, is weak: its Kane energy 2|p|²/m is 0.03 eV, as a mean over polarisations. That is summed over the 2 transitions within about 0.03 eV of the lowest. The first transition at that point whose mean Kane energy is 1 eV or more lies 2.35 eV higher.", "Direct absorption that is under 1 per μm, but can still matter in a thick piece, begins at the least direct gap of 2.51 eV.", "Some polarisation reaches 1 per μm at 2.70 eV, and at 3.11 eV all of them do, a spread of 0.40 eV. The first polarisation lies along b and the last at 24° from c, 90° apart.", "Up to 10 eV, the mean ε₂, smoothed by 0.1 eV, has peaks of 2.1 at 5.4 eV and 3.1 at 9.4 eV.", "The mean index rises by 0.0630 from 656 to 486 nm, for an Abbe number of 15.5, which doesn't count, since the crystal absorbs at or near those wavelengths.", "Sunlight (AM1.5G) offers 8.8 mA/cm² above the band gap of 2.31 eV, of which a film 500 nm thick on a mirror, with no reflection at its front, absorbs 3.3 by direct transitions. With only the radiative loss of a perfect absorber with that gap, a film's efficiency would be 6.1%. That is as uncertain as the absorption near the edge.", "The shift exceeds the gap that it corrects, so the strength of the absorption near the edge is uncertain.", "Spin–orbit coupling, which is left out, narrows the band gap by 0.05 eV, and may move the onsets by as much.", "The remaining notes are on the crystal's structure and ground state.", "The crystal lies 39 meV per atom above another structure of this formula, one from the Materials Project in space group R-3."]}, "run_times": {"this_property": ["HSE06 single point with band energies (20 atoms, 75 k-points, bands at 8 k-points): 57 s on 16 vCPUs (AMD EPYC).", "r²SCAN single point with independent-particle optics (20 atoms, 75 k-points, 165 bands, k·p interpolation between the k-points): 84 s on 4 vCPUs (AMD EPYC).", "r²SCAN single point with independent-particle optics (20 atoms, 75 k-points, 1 k-point for the optics, 27 empty bands): 36 s on 4 vCPUs (AMD EPYC).", "Together these used 23 vCPU-minutes."]}}